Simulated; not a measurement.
{"subject": "Diffusion of one Au adatom on bare tetragonal W₂N(001), of the β-Mo₂N type", "series": ["Adatoms on bare tetragonal W₂N(001), of the β-Mo₂N type, in which the adatom changes", "Au adatoms on bare faces of compounds and semiconductors, in which the substrate changes"], "substrate": "The cell has W₆₄N₃₂ and one adatom, in 12.10 × 12.10 Å at 90°, and is 21.8 Å high. The slab was cut from the bulk crystal, with 4 atomic layers. The lowest 2 are held at the bulk's places. The best arrangements from annealing with the learned potential PET-MAD-S were at most 0.01 eV lower in DFT. Its lattice constants are r²SCAN+rVV10's. This ordered crystal is a model of the cubic phase, whose N atoms are disordered. So a structure in which the slab's atoms have moved far can count some of that gain as binding. The clean slab was relaxed in each semilocal method, also from one random shake, which found nothing lower by over 0.02 eV.", "method": {"rev-vdW-DF2": "Plane-wave PAW in the DFT code, with a cutoff of 510 eV (the middle of a smooth one), 3 × 3 k-points centred on Γ, Gaussian smearing of 0.15 eV extrapolated to zero, and a dipole correction. Sites and saddles were run without spin, unless a test of each found a lower magnetic state. Each site and saddle is converged to 0.03 eV/Å on DFT's own forces, and each saddle's DFT curvature along its path is negative or nearly zero, unless a doubt says otherwise. Forces had an SCF tolerance of 1e-6 eV an atom, which is looser than the default. Each energy had the default, and the program's search for lower electronic states. In a magnetic slab that search keeps the order of the slab's moments.", "r²SCAN+rVV10": "Converged in the same way in the same cell, with a cutoff of 510 eV. Its points began at rev-vdW-DF2's, and it had no search of its own for other sites or paths.", "RPBE": "Converged in the same way in the same cell, with a cutoff of 510 eV. Its points began at rev-vdW-DF2's, and it had no search of its own for other sites or paths.", "search": "The learned potential PET-MAD-S v1.6.0 and then PET-OMat-S v1.0.0, corrected to this case's 27 rev-vdW-DF2 points, proposed the structures. From 9 unlike places it found 1 site and traced 2 paths between sites. Exchange with the surface's atoms isn't covered. Every energy here is DFT's, but which sites a saddle joins, and the stability of each point in other directions, rest on that corrected potential.", "left_out": "The energies have no zero-point or thermal part, and no spin–orbit coupling. The cell is neutral, and the surface has no defects but those named."}, "known_errors": ["Against 87 measured barriers on flat faces, mostly of metals, r²SCAN+rVV10's median error is 26% (0.08 eV), more often too high than too low, which misses our mark of 20%. Between cases that share an adatom or a substrate and differ by over 0.1 eV, it has the right order in 169 of 186 pairs, with a mean error of 47% of the mean difference. The measurements have errors too, and those of different laboratories sometimes differ severalfold. Only 9 of them aren't on metals (Ge(001), Si(001), TiO2(110), graphene), and there the median error is 31% (0.09 eV), or 26% in PBEsol.", "Against 26 measured adsorption energies of metal atoms, nearly all on metals, r²SCAN+rVV10's median error is 26% (0.53 eV; always guessing the measured median gives 15%), and it binds too strongly in 21. That misses our mark of 10%.", "A harder search from other starts, begun on another potential, was made for 19 random cases of this sort (4 slower ones, on the less symmetric faces above all, had not ended, and may do worse). It changed 1 of 18 barriers by over 0.03 eV (+0.12 eV), and 3 more had a value in only one of the searches. Rearranged structures are only met by chance, and it met one over 0.1 eV below the usual search's lowest in 4 of those cases. In one its lowest site was 0.1 eV (3%) lower.", "Thicker or wider slabs of this sort weren't tried with an adatom."], "meanings": "An adsorption energy is from the clean slab and the free atom, and is negative where the atom binds. A barrier for hopping is the highest saddle on the lowest route that was found from the adatom's lowest site to a copy of it, less that site's energy. A structure counts as rearranged, and not as a site, if an atom of the slab has left its place, or if the adatom lies over 2 Å below where it would touch the slab from above (by covalent radii).", "doubts": ["Some of these results are doubtful; see the notes after them."], "energies_eV": {"barrier for hopping, in the easiest direction": {"rev-vdW-DF2": 0.834, "r²SCAN+rVV10": 0.842, "RPBE": 0.578}, "barrier for hopping, in any other direction": {"rev-vdW-DF2": 0.862, "r²SCAN+rVV10": 0.849, "RPBE": 0.634}, "adsorption energy": {"rev-vdW-DF2": -3.934, "r²SCAN+rVV10": -4.223, "RPBE": -3.107}}, "agreement_between_methods": ["The barrier for hopping spans 0.264 eV among these 3 methods, or 35% of their mean size.", "The adsorption energy spans 1.116 eV among these 3 methods, or 30% of their mean size.", "They agree on the sign of each energy that more than one of them gives."], "rates_per_second": {"about": "At 25, 100, 250 and 400 °C, for crossing one copy of that saddle from the site that its barrier counts from, by transition-state theory with no tunnelling or recrossing. Every method takes rev-vdW-DF2's prefactors, which treat the adatom alone, on a held slab, as a quantum harmonic oscillator. The prefactors haven't been checked against measurements, and an error of 0.1 eV in a barrier changes a rate 49-fold at 25 °C and 5.6-fold at 400 °C.", "hopping, in the easiest direction": {"prefactor": "2.6e12, 2.6e12, 2.6e12, 2.6e12 (from vibrations of 1.5, 1.9 and 2.8 THz at the site, and 0.9 and 3.5 THz across the saddle)", "rev-vdW-DF2": "2.1e-2, 1.4e1, 2.4e4, 1.5e6", "r²SCAN+rVV10": "1.5e-2, 1.1e1, 2.0e4, 1.3e6", "RPBE": "4.5e2, 4.1e4, 7.1e6, 1.2e8", "fastest_over_slowest": "2.9e4, 3.7e3, 3.5e2, 95"}, "hopping, in any other direction": {"prefactor": "2.7e12, 2.7e12, 2.7e12, 2.7e12 (from vibrations of 1.5, 1.9 and 2.8 THz at the site, and 0.9 and 3.4 THz across the saddle)", "rev-vdW-DF2": "7.3e-3, 6.2e0, 1.3e4, 9.5e5", "r²SCAN+rVV10": "1.2e-2, 9.3e0, 1.8e4, 1.2e6", "RPBE": "5.2e1, 7.4e3, 2.1e6, 4.9e7", "fastest_over_slowest": "7.1e3, 1.2e3, 1.6e2, 51"}}, "routes_in_rev-vdW-DF2": {"barrier for hopping, in the easiest direction": "On the corrected potential the route has 1 move, of 4.3 Å, and advances by (-3.0, 3.0) Å.", "barrier for hopping, in any other direction": "On the corrected potential the route has 1 move, of 4.3 Å, and advances by (3.0, 3.0) Å."}, "sites_and_saddles_in_rev-vdW-DF2": {"lowest site": {"nearest_neighbours_A": "2 W at 2.83, 2 W at 2.88", "height_over_the_clean_slab's_outermost_atom_A": 1.62, "most_displaced_atom_of_the_slab": "N, by 0.05 Å", "adatom's_Bader_charge_e": -0.59, "adatom's_Hirshfeld_moment_muB": 0.0, "change_in_the_work_function_eV": 0.16, "atoms_around_the_adatom_A": "Au 0.00 0.00 0.00; W -1.50 1.50 -1.86; W 1.50 -1.50 -1.86; W -1.50 -1.50 -1.95; W 1.50 1.50 -1.95; N 0.00 -3.05 -1.66; N 0.00 3.05 -1.66; N -3.05 0.00 -1.66; N 3.05 0.00 -1.66; W 0.00 0.00 -3.65"}, "saddle of the hop in the easiest direction": {"energy_over_the_lowest_site_eV": 0.834, "nearest_neighbours_A": "1 W at 2.53", "height_over_the_clean_slab's_outermost_atom_A": 2.34, "most_displaced_atom_of_the_slab": "N, by 0.09 Å", "adatom's_Bader_charge_e": -0.48, "adatom's_Hirshfeld_moment_muB": 0.0, "change_in_the_work_function_eV": 0.16, "adatom's_rough_share_of_the_motion_along_the_path": 0.99, "atoms_around_the_adatom_A": "Au 0.00 0.00 0.00; W -0.02 -0.01 -2.53; N 1.51 1.52 -2.42; N -1.56 -1.55 -2.42; W 3.00 0.00 -2.69; W 0.00 3.01 -2.69; W -0.04 -3.04 -2.69; W -3.05 -0.03 -2.69"}, "saddle of the hop in another direction": {"energy_over_the_lowest_site_eV": 0.862, "nearest_neighbours_A": "1 W at 2.56", "height_over_the_clean_slab's_outermost_atom_A": 2.23, "most_displaced_atom_of_the_slab": "N, by 0.09 Å", "adatom's_Bader_charge_e": -0.46, "adatom's_Hirshfeld_moment_muB": 0.0, "change_in_the_work_function_eV": 0.14, "adatom's_rough_share_of_the_motion_along_the_path": 0.99, "atoms_around_the_adatom_A": "Au 0.00 0.00 0.00; W 0.00 0.00 -2.56; N 1.54 -1.54 -2.31; N -1.54 1.54 -2.31; W 3.04 0.00 -2.49; W 0.00 -3.04 -2.50; W 0.00 3.04 -2.50; W -3.05 0.00 -2.49"}}, "clean_surface": {"work_function_eV": {"rev-vdW-DF2": 4.22, "r²SCAN+rVV10": 3.87, "RPBE": 3.7}, "top_layer's_d_band_centre_from_the_Fermi_level_eV": {"rev-vdW-DF2": {"W": -0.22}}, "largest_Hirshfeld_moment_of_an_atom_muB": {"rev-vdW-DF2": 0.0, "r²SCAN+rVV10": 0.42, "RPBE": 0.0}}, "free_atom": {"moment_muB": {"rev-vdW-DF2": 1.0, "r²SCAN+rVV10": 1.0, "RPBE": 1.0}}, "notes_on_the_results": {"doubts": ["The clean slab is magnetic in r²SCAN+rVV10 (up to 0.42 μB on an atom), but not in rev-vdW-DF2 and RPBE. That magnetism may be an error of the functional, which its values then carry."]}, "run_times": ["r²SCAN+rVV10 relaxation of a clean slab (96 atoms): 4,241 s on 16 vCPUs (AMD EPYC).", "rev-vdW-DF2 relaxation of a clean slab, 2 runs (96 atoms): 83 to 609 s each on 16 vCPUs (AMD EPYC).", "search for sites and paths on the learned potential PET-MAD-S v1.6.0 (97 atoms): 267 s on 8 vCPUs (AMD EPYC).", "rev-vdW-DF2 single points that steer the search in the DFT code, 3 runs (97 atoms): 133 to 330 s each on 16 vCPUs (AMD EPYC, Intel Xeon).", "search for sites and paths on the learned potential PET-OMat-S v1.0.0, corrected to the DFT points so far, 3 runs (97 atoms): 256 to 481 s each on 8 vCPUs (AMD EPYC, Intel Xeon).", "rev-vdW-DF2 points that settle a minimum, and its search for lower states, in the DFT code (97 atoms): 1,215 s on 16 vCPUs (AMD EPYC 9755).", "rev-vdW-DF2 points that settle a saddle, and its search for lower states, in the DFT code, 3 runs (97 atoms): 699 to 3,449 s each on 16 vCPUs (AMD EPYC, Intel Xeon 6975P-C, Intel Xeon Platinum 8488C).", "rev-vdW-DF2 single point of a clean slab, with the search for lower states, in the DFT code (96 atoms): 494 s on 16 vCPUs (AMD EPYC).", "rev-vdW-DF2 states of a free atom in the DFT code (1 atoms): 26 s on 8 vCPUs (AMD EPYC).", "rev-vdW-DF2 single points for the adatom's vibrations in the DFT code, 3 runs (97 atoms): 344 to 444 s each on 16 vCPUs (AMD EPYC, Intel Xeon).", "r²SCAN+rVV10 single point of a clean slab, with the search for lower states, in the DFT code (96 atoms): 2,862 s on 16 vCPUs (AMD EPYC).", "r²SCAN+rVV10 states of a free atom in the DFT code (1 atoms): 33 s on 8 vCPUs (AMD EPYC).", "r²SCAN+rVV10 points that settle a minimum, and its search for lower states, in the DFT code (97 atoms): 2,526 s on 32 vCPUs (AMD EPYC 9755).", "r²SCAN+rVV10 points that settle a saddle, and its search for lower states, in the DFT code, 2 runs (97 atoms): 2,528 to 2,640 s each on 32 vCPUs (AMD EPYC 9755, Intel Xeon).", "RPBE relaxation of a clean slab, 2 runs (96 atoms): 103 to 472 s each on 16 vCPUs (AMD EPYC).", "RPBE single point of a clean slab, with the search for lower states, in the DFT code (96 atoms): 574 s on 16 vCPUs (AMD EPYC).", "RPBE states of a free atom in the DFT code (1 atoms): 12 s on 8 vCPUs (AMD EPYC).", "RPBE points that settle a minimum, and its search for lower states, in the DFT code (97 atoms): 1,007 s on 16 vCPUs (Intel Xeon).", "RPBE points that settle a saddle, and its search for lower states, in the DFT code, 2 runs (97 atoms): 811 to 887 s each on 16 vCPUs (Intel Xeon)."]}